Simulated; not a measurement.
{"formula": "HfAu2Zn", "space_group": "P4/mmm", "property": "relaxed structure and formation energy", "method": {"name": "r²SCAN", "program": "our DFT code", "known_error": "On alloys and other crystals with few anions or none in our tests, it missed measured formation enthalpies by 0.05 eV per atom and volumes by 1.5% on average. Its competing phases and elements may have used any of our builds. Put on one zero, their energies agreed within 0.13 meV per atom in nine of ten, but about one magnetic run in fifty ended in another state."}, "notes": ["A learned potential took the relaxation's first steps, and DFT finished it. No distortion of lower symmetry was looked for, except any that an order of spins or orbitals brings, so the crystal may be unstable against one.", "The values with spin–orbit coupling rest on a further run, with no atom moved and the spins started along c. All the others leave it out. In our tests on six compounds, our DFT code and VASP differed by 0.01 eV per atom on average in the coupling's effect on the formation energy.", "The hull is built from a list of measured and predicted phases of these elements, in the same method. Most of those were relaxed by a learned potential and then loosely by DFT, which in a few left the potential's cell as it was.", "In our tests the cohesive energies of 22 transition metals missed by 0.4 eV per atom on average, and a compound carries its elements' errors in proportion.", "The states at the Fermi level are averaged over about 0.1 eV.", "The formation energy is relative to hcp Hf, fcc Au and hcp Zn.", "r²SCAN can give a metal moments that are too large, or that the real one lacks, and can choose the wrong order."], "caution": "Some of these results are doubtful; see the notes after them.", "structure": {"cell": {"a": 3.161, "c": 6.963}, "sites": [["Hf", "1a", 0, 0, 0], ["Au", "2h", 0.5, 0.5, 0.2715], ["Zn", "1b", 0, 0, 0.5]], "relaxed_in": "r²SCAN", "before_relaxation": {"source": "a calculated one from the Open Quantum Materials Database", "space_group": "P4/mmm", "cell": {"a": 3.181, "c": 7.071}, "sites": [["Hf", "1a", 0, 0, 0], ["Au", "2h", 0.5, 0.5, 0.2671], ["Zn", "1b", 0, 0, 0.5]]}}, "values": {"formation_energy_eV_per_atom": -0.398, "energy_above_hull_meV_per_atom": 70, "cohesive_energy_eV_per_atom": 4.07, "band_gap_eV": 0.0, "states_at_fermi_level_per_eV_per_atom": 0.43, "unenhanced_sommerfeld_coefficient_mJ_per_K2_per_mol_of_atoms": 1.01, "density_g_per_cm3": 15.22, "volume_Å3_per_atom": 17.4, "magnetic_order": "ferromagnetic", "kind_of_order_is_decided_in_this_method": false, "net_moment_μB_per_formula_unit": 0.64, "formation_energy_with_spin_orbit_eV_per_atom": -0.419, "band_gap_with_spin_orbit_eV": 0.0, "states_at_fermi_level_with_spin_orbit_per_eV_per_atom": 0.43, "dimensions_of_bonding": 3, "is_polar": false, "nearest_neighbours_Å": {"Au–Zn": 2.74, "Hf–Au": 2.93}, "neighbours": {"Hf": "8 Au at 2.93 Å and 4 Hf at 3.16 Å", "Au": "4 Zn at 2.74 Å, 4 Hf at 2.93 Å and 5 Au (4 at 3.16 and 1 at 3.18 Å)", "Zn": "8 Au at 2.74 Å and 4 Zn at 3.16 Å"}, "shortest_distances_of_other_pairs_Å": {"Hf–Zn": 3.48}, "lowest_mixture_of_other_formulas": [{"formula": "HfAu2", "space_group": "I4/mmm", "share_of_atoms": 0.562, "formation_energy_eV_per_atom": -0.596, "structure_is_from": "the Materials Project"}, {"formula": "AuZn3", "space_group": "Pm-3n", "share_of_atoms": 0.25, "formation_energy_eV_per_atom": -0.18, "structure_is_from": "the Materials Project"}, {"formula": "HfAuZn", "space_group": "P-62m", "share_of_atoms": 0.188, "formation_energy_eV_per_atom": -0.469, "structure_is_from": "OQMD"}], "energy_above_that_mixture_meV_per_atom": 70}, "notes_on_the_results": {"notes": ["Another structure of this formula, one from the Materials Project in space group Fm-3m, lies 60 meV per atom below the crystal. That structure has a formation energy of −0.458 eV per atom and 17.4 Å³ per atom, and is listed with 4 atoms in its primitive cell. On its own mesh of k-points, that structure's gap is zero in r²SCAN.", "The magnetic order is undecided, since the lowest states are too close to rank with confidence."]}, "run_times": {"relaxation_and_ground_state": ["The learned potential PET-MAD, first guess at the structure, which DFT may not use (4 atoms): 8 s on 4 vCPUs (AMD EPYC).", "Our DFT code, r²SCAN single point, 9 runs: from 10 s (4 atoms, 486 k-points, light settings) to 57 s (8 atoms, 256 k-points, spin-polarised, light settings) on 4 vCPUs (Intel Xeon), summing to 3.5 min.", "Our DFT code, r²SCAN single point, 2 runs (spin-polarised): 9 s (8 atoms, 1,536 k-points) and 34 s (16 atoms, 128 k-points, light settings) on 16 vCPUs.", "Our DFT code, r²SCAN relaxation (4 atoms, 576 k-points, spin-polarised, 5 steps): 31 s on 4 vCPUs (Intel Xeon).", "Our DFT code, r²SCAN relaxation, 2 runs (spin-polarised): 29 s (4 atoms, 3,072 k-points, 6 steps) and 31 s (8 atoms, 1,536 k-points, 4 steps) on 16 vCPUs (Intel Xeon).", "Our DFT code, r²SCAN single point with band energies (4 atoms, 3,072 k-points, bands at 288 k-points, spin-polarised): 31 s on 16 vCPUs (Intel Xeon).", "Our DFT code, r²SCAN single point with density of states (4 atoms, 2,000 k-points, spin-polarised): 59 s on 4 vCPUs (Intel Xeon).", "Our DFT code, r²SCAN+SOC single point with density of states (4 atoms, 2,000 k-points): 45 s on 16 vCPUs (Intel Xeon).", "Together these used 68 vCPU-minutes."]}}